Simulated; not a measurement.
{"formula": "Gd2CoSi2", "space_group": "C2/m", "property": "plasma frequency and Fermi velocity", "method": {"name": "r²SCAN", "program": "The DFT code and BoltzTraP2 26.3.1", "known_error": "In our tests on 28 metals, its plasma frequencies missed the measured ones by 13% in the median and were mostly too high, most of all in the magnets Fe and FeSn, at 1.7 and 2.6 times the measured."}, "notes": ["BoltzTraP2 interpolated the bands from 352 irreducible k-points. The sums over the Fermi surface are at 300 K, without spin–orbit coupling. The plasma frequency is Drude's, unscreened. All electrons are taken to have one mean free path λ, which isn't calculated. Correlations that make electrons heavier are left out.", "These are the figures of the magnetic order that is given, and can change much with that order.", "The remaining notes are on the crystal's structure and ground state.", "r²SCAN puts the magnetic metals Cr, Fe and Co too low in energy beside many of their compounds, so one that has been made can seem unstable, most of all where that element is among its competing phases.", "r²SCAN can give a metal moments that are too large, or that the real one lacks, and can choose the wrong order."], "values": {"plasma_frequency_eV": 2.22, "rms_fermi_velocity_1e5_m_per_s": 2.48, "resistivity_times_mean_free_path_1e-16_ohm_m2": 27.3, "lowest_plasma_frequency_eV": 1.66, "highest_plasma_frequency_eV": 2.79, "resistivity_times_mean_free_path_along_best_axis_1e-16_ohm_m2": 18.7, "resistivity_times_mean_free_path_along_worst_axis_1e-16_ohm_m2": 46.9, "spin_polarisation_of_current_percent": -6}, "structure": {"cell": {"a": 10.513, "b": 4.173, "c": 10.127, "beta": 119.47}, "sites": [["Gd", "4i", 0.0001, 0, 0.1737], ["Gd", "4i", 0.1891, 0, 0.6005], ["Co", "4i", 0.2728, 0, 0.1237], ["Si", "4i", 0.3458, 0, 0.9356], ["Si", "4i", 0.5017, 0, 0.6267]], "relaxed_in": "r²SCAN", "starting_structure": "a measured one from the Crystallography Open Database"}, "ground_state": {"method": "r²SCAN", "program": "dft", "energy_above_hull_meV_per_atom": 33, "magnetic_order": "ferrimagnetic"}, "notes_on_the_results": {"notes": ["The plasma frequency is 2.79 eV along b, 2.06 at 8° from a and 1.66 at 8° from the normal to the ab plane, with a root mean square of 2.22.", "The resistivity times λ is 18.7 × 10⁻¹⁶ Ω m² along b, 28.6 at 12° from a and 46.9 at 12° from the normal to the ab plane, with a harmonic mean of 27.3.", "The mean plasma frequency is 1.52 eV for the majority spin and 1.61 eV for the minority spin, which add in squares. In these sums the two spins have 0.36 and 0.23 states per eV and atom, with root-mean-square velocities of 2.19 and 2.87 × 10⁵ m/s. With one relaxation time, the current's spin polarisation is 6%, in favour of the minority spin."]}, "run_times": {"this_property": ["r²SCAN single point with band energies, 3 runs (10 atoms, 576 k-points, spin-polarised): from 38 s (bands at 124 k-points) to 55 s (bands at 320 k-points) on 16 vCPUs (AMD EPYC), summing to 2.3 min.", "BoltzTraP2, band interpolation and Boltzmann transport, 2 runs (10 atoms, 10 bands): 4 s (124 irreducible k-points) and 6 s (352 irreducible k-points) on 4 vCPUs (AMD EPYC).", "Together these used 37 vCPU-minutes."]}}